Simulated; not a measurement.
{"formula": "ZnAs4", "space_group": "P2_1/c", "property": "electric field gradients and quadrupole couplings", "method": {"name": "r²SCAN", "program": "dft", "known_error": "In our tests on 74 crystals, 83 quadrupole couplings of various elements lay typically 10% from the measured ones, and within 25% four times in five, though small ones can be far off."}, "notes": ["The gradients are for atoms at rest. Vzz is the tensor's principal value of largest size. A coupling is the size of eQVzz/h, for the isotope's tabulated quadrupole moment Q (Stone, IAEA, INDC(NDS)-0833, 2021). A site's number counts its element's sites in the structure's order."], "caution": "Some of these results are doubtful; see the notes after them.", "values": {"sites": {"Zn": {"Vzz_1e21_V_per_m2": 5.91, "asymmetry": 0.1, "isotope": "67Zn", "quadrupole_coupling_size_MHz": 17.4, "highest_NQR_line_MHz": 5.22}, "As1": {"Vzz_1e21_V_per_m2": -21.7, "asymmetry": 0.46, "Vzz_axis": "at 85° to its shortest bond (to As)", "isotope": "75As", "quadrupole_coupling_size_MHz": 163, "highest_NQR_line_MHz": 84.6}, "As2": {"Vzz_1e21_V_per_m2": -12.3, "asymmetry": 0.12, "Vzz_axis": "at 59° to its shortest bond (to As)", "isotope": "75As", "quadrupole_coupling_size_MHz": 92.6, "highest_NQR_line_MHz": 46.4}}}, "structure": {"cell": {"a": 5.299, "b": 5.388, "c": 7.799, "beta": 99.02}, "sites": [["Zn", "2a", 0, 0, 0], ["As", "4e", 0.2187, 0.2049, 0.7496], ["As", "4e", 0.386, 0.6332, 0.0915]], "relaxed_in": "r²SCAN", "starting_structure": "a calculated one from the Open Quantum Materials Database"}, "ground_state": {"method": "r²SCAN", "program": "dft", "energy_above_hull_meV_per_atom": 76, "magnetic_order": "none"}, "notes_on_the_results": {"notes": ["By Löwdin's projections, As1's p orbital along the axis of Vzz holds 1.56 electrons, and the two across it 1.04 each on average; As2's p orbital along the axis of Vzz holds 1.31 electrons, and the two across it 0.99 each on average. These counts move charge from anions to cations, so they compare only between sites with like neighbours, and to about 0.03 electron. In our tests such counts followed large changes of a gradient, but not always those of about 10%.", "At Zn, a coarser mesh of k-points may change the gradient by up to a quarter, or by 0.04 × 10²¹ V/m² where it is small.", "The remaining notes are on the crystal's structure and ground state.", "Another structure of this formula, one built by analogy with a form of MgAs₄, in space group P4_12_12, lies 8 meV per atom below the crystal."]}, "run_times": {"this_property": ["r²SCAN single point with electric field gradients, 2 runs (10 atoms): 27 s (840 k-points) and 31 s (1,792 k-points) on 16 vCPUs.", "r²SCAN single point (10 atoms, 400 k-points): 21 s on 16 vCPUs (Intel Xeon).", "Together these used 21 vCPU-minutes."]}}